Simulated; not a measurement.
{"formula": "ZnIn2TeSe3", "space_group": "P1", "property": "point defect", "of": {"defect": "Te on Se's site", "site": ["Se", "1a", 0.6464, 0.6243, 0.7455]}, "method": {"name": "HSE06 supercell at one k-point, with the atoms held where r²SCAN+rVV10 left them after a search in PBEsol, and corrected for its size", "program": "VASP 6.6.1, with our DFT code for the band gap and the permittivities, and pydefect 0.10.1 for the correction"}, "notes": ["Charges from +2 to −2 were calculated, in a supercell of 49 atoms whose images lie 11.0 Å apart. There, at one mean-value k-point, away from Γ, VASP relaxed 19 defect structures with PBEsol, and then, with r²SCAN+rVV10, the best at each charge that the defect held. A relaxation stops, often at its first step in the second functional, once it is predicted to gain under 4 meV more in the first or 8 meV in the second, and that gain is counted. One that runs out of steps may have up to 50 meV left. The size correction (after Kumagai and Oba) uses a static permittivity of 10.3 to 11.1 by axis. Of three sites it is on the one that is lowest at a charge of 0, by 0.00 and 0.04 eV in PBEsol. Its other charges were started only there, and on another site its levels may differ.", "An electron that might trap itself beside it wasn't sought. Only the nearest neighbours are listed, so longer bonds may be left out.", "The remaining notes are on the crystal's structure and ground state.", "The gap in r²SCAN+rVV10 is typically 20 to 30% too narrow, by our tests."], "values": {"host_band_gap_eV": 1.66, "stable_charges": [0], "transition_levels": []}, "structure": {"cell": {"a": 5.817, "b": 5.836, "c": 7.105, "alpha": 113.3, "beta": 113.18, "gamma": 90.82}, "sites": [["Zn", "1a", 0, 0, 0], ["In", "1a", 0.2588, 0.7745, 0.5139], ["In", "1a", 0.4881, 0.5154, 0.0026], ["Te", "1a", 0.8619, 0.3536, 0.2822], ["Se", "1a", 0.0892, 0.1414, 0.7466], ["Se", "1a", 0.385, 0.9214, 0.26], ["Se", "1a", 0.6464, 0.6243, 0.7455]], "relaxed_in": "r²SCAN+rVV10", "starting_structure": "a calculated one from the Open Quantum Materials Database"}, "ground_state": {"method": "r²SCAN+rVV10", "program": "our DFT code", "energy_above_hull_meV_per_atom": 9, "magnetic_order": "none"}, "notes_on_the_results": {"notes": ["VASP then ran HSE06 on two of the defect's structures and on the perfect cell, with the atoms held. Those are the states that were stable in r²SCAN or might become so, and the hybrid hasn't tested any other charge. The valence-band top is the perfect cell's highest level, moved by r²SCAN's step from its k-point to the true top, and the gap of 1.7 eV is HSE06's by our DFT code. These values leave out spin–orbit coupling, which narrows the ground state's gap by 0.10 eV.", "The defect is neutral at every Fermi level, with no level found in the gap. No positive state was found to be stable in the gap (though the crossing (+1/0) lies only 0.22 eV inside the valence band). No negative state was found to be stable in the gap.", "Counting from the valence-band top, the study from r²SCAN+rVV10's energies, in the same gap, has no level in the gap.", "At a charge of 0, it has 1 Zn at 2.63 Å and 2 In at 2.77 Å, where Se had 1 Zn at 2.47 Å and 2 In at 2.61 Å."], "on_the_method": {"known_error": "This sort of defect wasn't checked systematically, but donors' levels deeper than 0.1 eV were 0.3 eV from measured ones on average, and anion vacancies' 0.5 eV."}}, "run_times": {"this_property": ["Our DFT code, r²SCAN single point (7 atoms, 4×4×4 k-mesh): 17 s on 4 vCPUs (AMD EPYC).", "Our DFT code, r²SCAN single point (7 atoms, 240 k-points): 18 s on 16 vCPUs (AMD EPYC).", "Our DFT code, r²SCAN single point with band energies (7 atoms, 4×4×4 k-mesh, bands at 196 k-points): 18 s on 16 vCPUs (AMD EPYC).", "Our DFT code, r²SCAN single point with band energies (7 atoms, 4×4×4 k-mesh, bands at 7 k-points): 17 s on 4 vCPUs (AMD EPYC).", "Our DFT code, HSE06 single point with band energies (7 atoms, 100 k-points, bands at 2 k-points): 4.0 min on 16 vCPUs (AMD EPYC).", "Our DFT code, r²SCAN single point with band energies (7 atoms, 100 k-points, bands at 4 k-points): 18 s on 4 vCPUs (AMD EPYC).", "Our DFT code, r²SCAN DFPT Γ-point phonons, permittivity and Born charges with their ground state (7 atoms, 150 k-points, 648-point k-mesh for the density and further k-points of its own for the field's response): 4.7 min on 16 vCPUs (AMD EPYC).", "pydefect, finite-size charge corrections, 18 runs: 2 s each on 4 vCPUs, summing to 36 s.", "Its runs, timed or not, include those on the perfect crystal, and the semilocal search for the defect's structures."]}}